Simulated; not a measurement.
{"series": "dissociative adsorption, as the site changes (reaction: Si₃H₈(g) → Si₂H₅* + SiH₃*; crystal: Si; face: (001)-2×1; cover of the other sites: H)", "what_changes": "the site", "about": "These values are gathered from the members' own records, and the series may have further members that aren't given here. A pair of members is compared in the methods that have both. The methods disagree on it if two put it in opposite orders, each by more than any stated margin, and it's otherwise too close to tell if one is within that margin. Signs are counted likewise. A percentage is null where the mean size is within the margin. Agreement between methods doesn't show that they're right.", "quantities": [{"quantity": "the barrier from the lowest earlier minimum on the surface to the saddle, in eV", "methods_and_checks": [{"for": ["at neighbouring atoms of two dimers in one row (bare Si and bare Si)"], "about": "Plane-wave PAW DFT on slabs in the DFT code, with no zero-point terms. A learned potential proposed the structures, r²SCAN+rVV10 converged them, and any other method is a single point on those. This sort of step missed our check against measurements. Against 3 measured activation energies of hydrides' and HCl's sticking on Si(001) and Ge(001), with zero-point terms added and the lowest of our mechanisms for each, r²SCAN+rVV10 was off by 0.33 eV on average (98% of their mean size), and too low in each. On the same structures the error was 0.26 eV (77%) in HSE06-D3(BJ), 0.21 eV (62%) in rev-vdW-DF2, 0.19 eV (57%) in RPBE. An apparent activation energy of sticking is only a rough measure of the saddle's energy from the gas. RPBE has no dispersion term, so can put a state that dispersion binds, as it does a large adsorbed molecule, far too high. The methods' agreement is therefore also counted without it."}, {"for": ["at the two atoms of one dimer (bare Si and bare Si)"], "about": "Plane-wave PAW DFT on slabs in the DFT code, with no zero-point terms. A learned potential proposed the structures, r²SCAN+rVV10 converged them, and any other method is a single point on those. This sort of step missed our check against measurements. Against 3 measured activation energies of hydrides' and HCl's sticking on Si(001) and Ge(001), with zero-point terms added and the lowest of our mechanisms for each, r²SCAN+rVV10 was off by 0.33 eV on average (98% of their mean size), and too low in each. On the same structures the error was 0.26 eV (77%) in HSE06-D3(BJ), 0.21 eV (62%) in rev-vdW-DF2, 0.19 eV (57%) in RPBE. An apparent activation energy of sticking is only a rough measure of the saddle's energy from the gas. RPBE has no dispersion term, so can put a state that dispersion binds, as it does a large adsorbed molecule, far too high. The methods' agreement is therefore also counted without it. A value “on a cluster” is a hybrid's on the slab, corrected to the named method on a cluster that is cut from it, and so isn't independent of that hybrid's."}], "members": [{"member": "at neighbouring atoms of two dimers in one row (bare Si and bare Si)", "r²SCAN+rVV10": 0.28, "HSE06-D3(BJ)": 0.31, "rev-vdW-DF2": 0.15, "RPBE": 0.19}, {"member": "at the two atoms of one dimer (bare Si and bare Si)", "note": "Its own record lists a doubt.", "r²SCAN+rVV10": 0.61, "CCSD(T) on a cluster": 0.78, "HSE06-D3(BJ)": 0.7, "rev-vdW-DF2": 0.59, "RPBE": 0.48, "ωB97M-V on a cluster": 0.81}], "agreement": {"margin": 0.03, "all methods but RPBE and CCSD(T) on a cluster and ωB97M-V on a cluster": {"on_each_member's_sign": {"agree": 2, "disagree": 0}, "on_each_pair's_order": {"agree": 1, "disagree": 0}}, "all methods": {"on_each_member's_sign": {"agree": 2, "disagree": 0}, "on_each_pair's_order": {"agree": 1, "disagree": 0}}, "HSE06-D3(BJ) against r²SCAN+rVV10": {"on_each_member's_sign": {"agree": 2, "disagree": 0}, "on_each_pair's_order": {"agree": 1, "disagree": 0}, "mean_difference": 0.06, "mean_absolute_difference_as_percent_of_the_mean_size": 13.5, "mean_absolute_difference_in_changes_between_members_as_percent_of_their_mean_size": 18.2}, "rev-vdW-DF2 against r²SCAN+rVV10": {"on_each_member's_sign": {"agree": 2, "disagree": 0}, "on_each_pair's_order": {"agree": 1, "disagree": 0}, "mean_difference": -0.075, "mean_absolute_difference_as_percent_of_the_mean_size": 16.9, "mean_absolute_difference_in_changes_between_members_as_percent_of_their_mean_size": 33.3}, "RPBE against r²SCAN+rVV10": {"on_each_member's_sign": {"agree": 2, "disagree": 0}, "on_each_pair's_order": {"agree": 1, "disagree": 0}, "mean_difference": -0.11, "mean_absolute_difference_as_percent_of_the_mean_size": 24.7, "mean_absolute_difference_in_changes_between_members_as_percent_of_their_mean_size": 12.1}}}, {"quantity": "the largest rise on the whole way from the reactants to the products, any desorption included, in eV", "methods_and_checks": [{"for": ["at neighbouring atoms of two dimers in one row (bare Si and bare Si)"], "about": "Plane-wave PAW DFT on slabs in the DFT code, with no zero-point terms. A learned potential proposed the structures, r²SCAN+rVV10 converged them, and any other method is a single point on those. This sort of step missed our check against measurements. Against 3 measured activation energies of hydrides' and HCl's sticking on Si(001) and Ge(001), with zero-point terms added and the lowest of our mechanisms for each, r²SCAN+rVV10 was off by 0.33 eV on average (98% of their mean size), and too low in each. On the same structures the error was 0.26 eV (77%) in HSE06-D3(BJ), 0.21 eV (62%) in rev-vdW-DF2, 0.19 eV (57%) in RPBE. An apparent activation energy of sticking is only a rough measure of the saddle's energy from the gas. RPBE has no dispersion term, so can put a state that dispersion binds, as it does a large adsorbed molecule, far too high. The methods' agreement is therefore also counted without it."}, {"for": ["at the two atoms of one dimer (bare Si and bare Si)"], "about": "Plane-wave PAW DFT on slabs in the DFT code, with no zero-point terms. A learned potential proposed the structures, r²SCAN+rVV10 converged them, and any other method is a single point on those. This sort of step missed our check against measurements. Against 3 measured activation energies of hydrides' and HCl's sticking on Si(001) and Ge(001), with zero-point terms added and the lowest of our mechanisms for each, r²SCAN+rVV10 was off by 0.33 eV on average (98% of their mean size), and too low in each. On the same structures the error was 0.26 eV (77%) in HSE06-D3(BJ), 0.21 eV (62%) in rev-vdW-DF2, 0.19 eV (57%) in RPBE. An apparent activation energy of sticking is only a rough measure of the saddle's energy from the gas. RPBE has no dispersion term, so can put a state that dispersion binds, as it does a large adsorbed molecule, far too high. The methods' agreement is therefore also counted without it. A value “on a cluster” is a hybrid's on the slab, corrected to the named method on a cluster that is cut from it, and so isn't independent of that hybrid's."}], "members": [{"member": "at neighbouring atoms of two dimers in one row (bare Si and bare Si)", "r²SCAN+rVV10": 0.28, "HSE06-D3(BJ)": 0.31, "rev-vdW-DF2": 0.15, "RPBE": 0.53}, {"member": "at the two atoms of one dimer (bare Si and bare Si)", "note": "Its own record lists a doubt.", "r²SCAN+rVV10": 0.61, "CCSD(T) on a cluster": 0.78, "HSE06-D3(BJ)": 0.7, "rev-vdW-DF2": 0.59, "RPBE": 0.67, "ωB97M-V on a cluster": 0.81}], "agreement": {"margin": 0.03, "all methods but RPBE and CCSD(T) on a cluster and ωB97M-V on a cluster": {"on_each_member's_sign": {"agree": 2, "disagree": 0}, "on_each_pair's_order": {"agree": 1, "disagree": 0}}, "all methods": {"on_each_member's_sign": {"agree": 2, "disagree": 0}, "on_each_pair's_order": {"agree": 1, "disagree": 0}}, "HSE06-D3(BJ) against r²SCAN+rVV10": {"on_each_member's_sign": {"agree": 2, "disagree": 0}, "on_each_pair's_order": {"agree": 1, "disagree": 0}, "mean_difference": 0.06, "mean_absolute_difference_as_percent_of_the_mean_size": 13.5, "mean_absolute_difference_in_changes_between_members_as_percent_of_their_mean_size": 18.2}, "rev-vdW-DF2 against r²SCAN+rVV10": {"on_each_member's_sign": {"agree": 2, "disagree": 0}, "on_each_pair's_order": {"agree": 1, "disagree": 0}, "mean_difference": -0.075, "mean_absolute_difference_as_percent_of_the_mean_size": 16.9, "mean_absolute_difference_in_changes_between_members_as_percent_of_their_mean_size": 33.3}, "RPBE against r²SCAN+rVV10": {"on_each_member's_sign": {"agree": 2, "disagree": 0}, "on_each_pair's_order": {"agree": 1, "disagree": 0}, "mean_difference": 0.155, "mean_absolute_difference_as_percent_of_the_mean_size": 34.8, "mean_absolute_difference_in_changes_between_members_as_percent_of_their_mean_size": 57.6}}}, {"quantity": "the saddle's energy from the gas, in eV", "methods_and_checks": [{"for": ["at neighbouring atoms of two dimers in one row (bare Si and bare Si)"], "about": "Plane-wave PAW DFT on slabs in the DFT code, with no zero-point terms. A learned potential proposed the structures, r²SCAN+rVV10 converged them, and any other method is a single point on those. This sort of step missed our check against measurements. Against 3 measured activation energies of hydrides' and HCl's sticking on Si(001) and Ge(001), with zero-point terms added and the lowest of our mechanisms for each, r²SCAN+rVV10 was off by 0.33 eV on average (98% of their mean size), and too low in each. On the same structures the error was 0.26 eV (77%) in HSE06-D3(BJ), 0.21 eV (62%) in rev-vdW-DF2, 0.19 eV (57%) in RPBE. An apparent activation energy of sticking is only a rough measure of the saddle's energy from the gas. RPBE has no dispersion term, so can put a state that dispersion binds, as it does a large adsorbed molecule, far too high. The methods' agreement is therefore also counted without it."}, {"for": ["at the two atoms of one dimer (bare Si and bare Si)"], "about": "Plane-wave PAW DFT on slabs in the DFT code, with no zero-point terms. A learned potential proposed the structures, r²SCAN+rVV10 converged them, and any other method is a single point on those. This sort of step missed our check against measurements. Against 3 measured activation energies of hydrides' and HCl's sticking on Si(001) and Ge(001), with zero-point terms added and the lowest of our mechanisms for each, r²SCAN+rVV10 was off by 0.33 eV on average (98% of their mean size), and too low in each. On the same structures the error was 0.26 eV (77%) in HSE06-D3(BJ), 0.21 eV (62%) in rev-vdW-DF2, 0.19 eV (57%) in RPBE. An apparent activation energy of sticking is only a rough measure of the saddle's energy from the gas. RPBE has no dispersion term, so can put a state that dispersion binds, as it does a large adsorbed molecule, far too high. The methods' agreement is therefore also counted without it. A value “on a cluster” is a hybrid's on the slab, corrected to the named method on a cluster that is cut from it, and so isn't independent of that hybrid's."}], "members": [{"member": "at neighbouring atoms of two dimers in one row (bare Si and bare Si)", "r²SCAN+rVV10": -0.22, "HSE06-D3(BJ)": -0.47, "rev-vdW-DF2": -0.42, "RPBE": 0.53}, {"member": "at the two atoms of one dimer (bare Si and bare Si)", "note": "Its own record lists a doubt.", "r²SCAN+rVV10": 0.0, "CCSD(T) on a cluster": 0.14, "HSE06-D3(BJ)": -0.19, "rev-vdW-DF2": 0.01, "RPBE": 0.67, "ωB97M-V on a cluster": 0.04}], "agreement": {"margin": 0.03, "all methods but RPBE and CCSD(T) on a cluster and ωB97M-V on a cluster": {"on_each_member's_sign": {"agree": 1, "disagree": 0, "too_close_to_tell": 1}, "on_each_pair's_order": {"agree": 1, "disagree": 0}}, "all methods": {"on_each_member's_sign": {"agree": 0, "disagree": 2}, "on_each_pair's_order": {"agree": 1, "disagree": 0}}, "HSE06-D3(BJ) against r²SCAN+rVV10": {"on_each_member's_sign": {"agree": 1, "disagree": 0, "too_close_to_tell": 1}, "on_each_pair's_order": {"agree": 1, "disagree": 0}, "mean_difference": -0.22, "mean_absolute_difference_as_percent_of_the_mean_size": 200.0, "mean_absolute_difference_in_changes_between_members_as_percent_of_their_mean_size": 27.3}, "rev-vdW-DF2 against r²SCAN+rVV10": {"on_each_member's_sign": {"agree": 1, "disagree": 0, "too_close_to_tell": 1}, "on_each_pair's_order": {"agree": 1, "disagree": 0}, "mean_difference": -0.095, "mean_absolute_difference_as_percent_of_the_mean_size": 95.5, "mean_absolute_difference_in_changes_between_members_as_percent_of_their_mean_size": 95.5}, "RPBE against r²SCAN+rVV10": {"on_each_member's_sign": {"agree": 0, "disagree": 1, "too_close_to_tell": 1}, "on_each_pair's_order": {"agree": 1, "disagree": 0}, "mean_difference": 0.71, "mean_absolute_difference_as_percent_of_the_mean_size": 645.5, "mean_absolute_difference_in_changes_between_members_as_percent_of_their_mean_size": 36.4}}}, {"quantity": "the adsorption energy, in eV", "methods_and_checks": [{"for": ["at neighbouring atoms of two dimers in one row (bare Si and bare Si)"], "about": "Plane-wave PAW DFT on slabs in the DFT code, with no zero-point terms. A learned potential proposed the structures, r²SCAN+rVV10 converged them, and any other method is a single point on those. This sort of step missed our check against measurements. Against 3 measured activation energies of hydrides' and HCl's sticking on Si(001) and Ge(001), with zero-point terms added and the lowest of our mechanisms for each, r²SCAN+rVV10 was off by 0.33 eV on average (98% of their mean size), and too low in each. On the same structures the error was 0.26 eV (77%) in HSE06-D3(BJ), 0.21 eV (62%) in rev-vdW-DF2, 0.19 eV (57%) in RPBE. An apparent activation energy of sticking is only a rough measure of the saddle's energy from the gas. RPBE has no dispersion term, so can put a state that dispersion binds, as it does a large adsorbed molecule, far too high. The methods' agreement is therefore also counted without it."}, {"for": ["at the two atoms of one dimer (bare Si and bare Si)"], "about": "Plane-wave PAW DFT on slabs in the DFT code, with no zero-point terms. A learned potential proposed the structures, r²SCAN+rVV10 converged them, and any other method is a single point on those. This sort of step missed our check against measurements. Against 3 measured activation energies of hydrides' and HCl's sticking on Si(001) and Ge(001), with zero-point terms added and the lowest of our mechanisms for each, r²SCAN+rVV10 was off by 0.33 eV on average (98% of their mean size), and too low in each. On the same structures the error was 0.26 eV (77%) in HSE06-D3(BJ), 0.21 eV (62%) in rev-vdW-DF2, 0.19 eV (57%) in RPBE. An apparent activation energy of sticking is only a rough measure of the saddle's energy from the gas. RPBE has no dispersion term, so can put a state that dispersion binds, as it does a large adsorbed molecule, far too high. The methods' agreement is therefore also counted without it. A value “on a cluster” is a hybrid's on the slab, corrected to the named method on a cluster that is cut from it, and so isn't independent of that hybrid's."}], "members": [{"member": "at neighbouring atoms of two dimers in one row (bare Si and bare Si)", "r²SCAN+rVV10": -0.5, "HSE06-D3(BJ)": -0.77, "rev-vdW-DF2": -0.56, "RPBE": 0.33}, {"member": "at the two atoms of one dimer (bare Si and bare Si)", "note": "Its own record lists a doubt.", "r²SCAN+rVV10": -0.6, "CCSD(T) on a cluster": -0.64, "HSE06-D3(BJ)": -0.89, "rev-vdW-DF2": -0.58, "RPBE": 0.19, "ωB97M-V on a cluster": -0.77}], "agreement": {"margin": 0.03, "all methods but RPBE and CCSD(T) on a cluster and ωB97M-V on a cluster": {"on_each_member's_sign": {"agree": 2, "disagree": 0}, "on_each_pair's_order": {"agree": 0, "disagree": 0, "too_close_to_tell": 1}}, "all methods": {"on_each_member's_sign": {"agree": 0, "disagree": 2}, "on_each_pair's_order": {"agree": 0, "disagree": 0, "too_close_to_tell": 1}}, "HSE06-D3(BJ) against r²SCAN+rVV10": {"on_each_member's_sign": {"agree": 2, "disagree": 0}, "on_each_pair's_order": {"agree": 1, "disagree": 0}, "mean_difference": -0.28, "mean_absolute_difference_as_percent_of_the_mean_size": 50.9, "mean_absolute_difference_in_changes_between_members_as_percent_of_their_mean_size": 20.0}, "rev-vdW-DF2 against r²SCAN+rVV10": {"on_each_member's_sign": {"agree": 2, "disagree": 0}, "on_each_pair's_order": {"agree": 0, "disagree": 0, "too_close_to_tell": 1}, "mean_difference": -0.02, "mean_absolute_difference_as_percent_of_the_mean_size": 7.3, "mean_absolute_difference_in_changes_between_members_as_percent_of_their_mean_size": 80.0}, "RPBE against r²SCAN+rVV10": {"on_each_member's_sign": {"agree": 0, "disagree": 2}, "on_each_pair's_order": {"agree": 1, "disagree": 0}, "mean_difference": 0.81, "mean_absolute_difference_as_percent_of_the_mean_size": 147.3, "mean_absolute_difference_in_changes_between_members_as_percent_of_their_mean_size": 40.0}}}, {"quantity": "the reaction energy, in eV", "methods_and_checks": [{"for": ["at neighbouring atoms of two dimers in one row (bare Si and bare Si)"], "about": "Plane-wave PAW DFT on slabs in the DFT code, with no zero-point terms. A learned potential proposed the structures, r²SCAN+rVV10 converged them, and any other method is a single point on those. This sort of step missed our check against measurements. Against 3 measured activation energies of hydrides' and HCl's sticking on Si(001) and Ge(001), with zero-point terms added and the lowest of our mechanisms for each, r²SCAN+rVV10 was off by 0.33 eV on average (98% of their mean size), and too low in each. On the same structures the error was 0.26 eV (77%) in HSE06-D3(BJ), 0.21 eV (62%) in rev-vdW-DF2, 0.19 eV (57%) in RPBE. An apparent activation energy of sticking is only a rough measure of the saddle's energy from the gas. RPBE has no dispersion term, so can put a state that dispersion binds, as it does a large adsorbed molecule, far too high. The methods' agreement is therefore also counted without it."}, {"for": ["at the two atoms of one dimer (bare Si and bare Si)"], "about": "Plane-wave PAW DFT on slabs in the DFT code, with no zero-point terms. A learned potential proposed the structures, r²SCAN+rVV10 converged them, and any other method is a single point on those. This sort of step missed our check against measurements. Against 3 measured activation energies of hydrides' and HCl's sticking on Si(001) and Ge(001), with zero-point terms added and the lowest of our mechanisms for each, r²SCAN+rVV10 was off by 0.33 eV on average (98% of their mean size), and too low in each. On the same structures the error was 0.26 eV (77%) in HSE06-D3(BJ), 0.21 eV (62%) in rev-vdW-DF2, 0.19 eV (57%) in RPBE. An apparent activation energy of sticking is only a rough measure of the saddle's energy from the gas. RPBE has no dispersion term, so can put a state that dispersion binds, as it does a large adsorbed molecule, far too high. The methods' agreement is therefore also counted without it. A value “on a cluster” is a hybrid's on the slab, corrected to the named method on a cluster that is cut from it, and so isn't independent of that hybrid's."}], "members": [{"member": "at neighbouring atoms of two dimers in one row (bare Si and bare Si)", "r²SCAN+rVV10": -2.83, "HSE06-D3(BJ)": -3.12, "rev-vdW-DF2": -2.84, "RPBE": -1.96}, {"member": "at the two atoms of one dimer (bare Si and bare Si)", "note": "Its own record lists a doubt.", "r²SCAN+rVV10": -2.77, "CCSD(T) on a cluster": -2.92, "HSE06-D3(BJ)": -3.04, "rev-vdW-DF2": -2.6, "RPBE": -1.72, "ωB97M-V on a cluster": -2.94}], "agreement": {"margin": 0.03, "all methods but RPBE and CCSD(T) on a cluster and ωB97M-V on a cluster": {"on_each_member's_sign": {"agree": 2, "disagree": 0}, "on_each_pair's_order": {"agree": 1, "disagree": 0}}, "all methods": {"on_each_member's_sign": {"agree": 2, "disagree": 0}, "on_each_pair's_order": {"agree": 1, "disagree": 0}}, "HSE06-D3(BJ) against r²SCAN+rVV10": {"on_each_member's_sign": {"agree": 2, "disagree": 0}, "on_each_pair's_order": {"agree": 1, "disagree": 0}, "mean_difference": -0.28, "mean_absolute_difference_as_percent_of_the_mean_size": 10.0, "mean_absolute_difference_in_changes_between_members_as_percent_of_their_mean_size": 33.3}, "rev-vdW-DF2 against r²SCAN+rVV10": {"on_each_member's_sign": {"agree": 2, "disagree": 0}, "on_each_pair's_order": {"agree": 1, "disagree": 0}, "mean_difference": 0.08, "mean_absolute_difference_as_percent_of_the_mean_size": 3.2, "mean_absolute_difference_in_changes_between_members_as_percent_of_their_mean_size": 300.0}, "RPBE against r²SCAN+rVV10": {"on_each_member's_sign": {"agree": 2, "disagree": 0}, "on_each_pair's_order": {"agree": 1, "disagree": 0}, "mean_difference": 0.96, "mean_absolute_difference_as_percent_of_the_mean_size": 34.3, "mean_absolute_difference_in_changes_between_members_as_percent_of_their_mean_size": 300.0}}}]}